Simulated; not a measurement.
{"formula": "CsAgCl2", "space_group": "Cmcm", "property": "point defect", "of": {"defect": "S on Cl's site", "site": ["Cl", "4c", 0, 0.724, 0.25]}, "method": {"name": "r²SCAN+rVV10 supercell at one k-point, searched from several starting structures in PBEsol, corrected for its size, and set against HSE06's band edges", "program": "VASP 6.6.1, with our DFT code for the band edges and the permittivity, and pydefect 0.10.1 for the correction", "known_error": "Twenty-four acceptors' levels were 0.26 eV from measured ones on average, and mostly too deep, and localised holes were up to 0.8 eV too deep; formation energies were 0.5 eV off for Schottky and Frenkel pairs, nearly all in halides, and a like calculation of neutral oxygen vacancies was 0.8 eV off."}, "notes": ["Charges from +3 to −1 were calculated, in a supercell of 48 atoms whose images lie 11.2 Å apart. There, at one mean-value k-point, away from Γ, VASP relaxed 20 defect structures with PBEsol, and then, with r²SCAN+rVV10, the best at each charge that the defect held. A relaxation stops, often at its first step in the second functional, once it is predicted to gain under 4 meV more in the first or 8 meV in the second, and that gain is counted. One that runs out of steps may have up to 50 meV left. The size correction (after Kumagai and Oba) uses a static permittivity of 6.0 to 9.3 by axis. Of two sites it is on the one that is lowest at a charge of −1, by 1.18 eV in PBEsol. Its other charges were started only there, and on another site its levels may differ.", "The remaining notes are on the crystal's structure and ground state.", "r²SCAN+rVV10 puts Cu's and Ag's filled d levels too high, so such a compound's gap is typically 1 to 2 eV too narrow, and can close."], "caution": "Some of these results are doubtful; see the notes after them.", "values": {"host_band_gap_eV": 3.79, "stable_charges": [0, -1], "further_charges_may_be_stable": true, "transition_levels": [{"charges": "0/-1", "above_valence_band_eV": 1.58, "below_conduction_band_eV": 2.21, "kind": "hole localised at the defect"}], "formation_energy_with_fermi_level_at_valence_band_top_eV": {"0": 0.68, "-1": 2.26}, "formation_energy_with_fermi_level_in_mid_gap_eV": 0.36, "growth_for_these_energies": {"favours_the_defect": "most", "chemical_potentials_from_elements_at_0_K_eV": {"S": -0.07, "Cl": -1.26}, "in_equilibrium_with": ["solid AgS₂ (structure by analogy)", "solid CsCl from the Materials Project", "solid Ag₅S₂Cl (structure by analogy)"]}, "unpaired_electrons": {"0": 1, "-1": 0}}, "structure": {"cell": {"a": 4.348, "b": 19.109, "c": 5.576}, "sites": [["Cs", "4c", 0, 0.0838, 0.25], ["Ag", "4c", 0, 0.3007, 0.25], ["Cl", "4c", 0, 0.4325, 0.25], ["Cl", "4c", 0, 0.724, 0.25]], "relaxed_in": "r²SCAN+rVV10", "starting_structure": "a measured one from the Crystallography Open Database"}, "ground_state": {"method": "r²SCAN+rVV10", "program": "our DFT code", "energy_above_hull_meV_per_atom": 0, "magnetic_order": "none"}, "notes_on_the_results": {"notes": ["Aligned by the mean electrostatic potential, HSE06's valence-band top lies 0.69 eV below r²SCAN+rVV10's, and its conduction-band bottom 0.35 eV above r²SCAN+rVV10's, whose gap is 2.76 eV with the supercell's settings. Unless it is said below, a deep level stays put while those edges move, so its depth changes by that edge's shift.", "At the level (0/−1) the hole is localised on and around one Ag (one with 4 Cl and 1 S neighbours). Its energy is taken from the orbital that it empties, in the distorted cell with that orbital filled, since r²SCAN would spread it out, and moves with the valence-band top from r²SCAN to HSE06. In our tests holes that spread this far over their neighbours came out 0.2 to 0.3 eV too deep in a cell of the usual size. It isn't known whether the defect can turn positive, since no starting structure put a second hole into the first one's distortion.", "At a charge of −1, it has 4 Ag at 2.37 to 2.53 Å and 2 Cs at 3.36 Å, where Cl had 4 Ag at 2.62 to 2.83 Å and 2 Cs at 3.45 Å, and lies 0.3 Å off the site, and 2 Ag atoms have moved 0.7 Å off their sites. At a charge of 0 the defect has the localised hole. 34% of its orbital is on one Ag, with 21% on one S and 17% on another Ag, up to 5.1 Å away. The first Ag's bond to S, of 2.52 Å, hardly changes, and its 4 bonds to Cl, of 2.65 to 2.82 Å, change by between −0.19 and +0.06 Å.", "The following capture's numbers are only for information, and aren't settled, since the carrier is loosely trapped, and in GaN such a one's emission came out 0.8 eV too low. At a charge of 0 the defect can capture an electron from the conduction-band bottom, which frees 2.21 eV. The atoms then move, by 4.0 amu^½ Å in mass-weighted distance, and give 0.54 eV to phonons, so the emission peaks at 1.67 eV. Of that relaxation, 0.30 eV is the correction for the cell's size, mostly for the ions' polarisation beyond it. The motion and its forces are only those within the cell. By the forces that set off that motion, the phonons' mean energy is 23 meV, and so the Huang–Rhys factor is 24. That makes the band 0.26 eV wide at half its height in the cold, and 0.41 eV at 300 K. The two states' parabolas cross 1.3 eV up, which is the classical barrier to capture without light. Any error in HSE06's gap passes into these energies.", "At a charge of +1, r²SCAN+rVV10's own state would be stable. It is left out, since this method can't put a further hole's energy on the same footing as the trapped first one's, so the defect may well turn positive.", "These further numbers aren't settled. A state at a charge of +1 isn't counted, since this method can't put a further, loosely held hole on the same footing as the trapped first one. If it is counted, then by r²SCAN+rVV10's own states, at +3, +2, +1, 0 and −1, without the trapped one, (+1/0) lies 0.51 eV above the valence-band top.", "By this method a hole also traps itself in the perfect crystal, by 0.44 eV, so no more than the rest of its depth binds it to the defect.", "Cl₂ is taken as no richer than at 1000 K and 1 bar, and all else is at 0 K. With the Fermi level less than 1.53 eV below the conduction-band bottom its energy is below zero, so it would form until it had pushed the Fermi level back.", "Only the nearest neighbours are listed, so longer bonds may be left out. HSE06 often makes so wide a gap too narrow, by a few tenths of an eV or, in the widest, by over 2 eV, so levels may lie further from one edge or both than is given, and one just inside the true gap may be missed. The edges' error also passes into the formation energies of charged states, and of those with a shallow or localised carrier."]}, "run_times": {"this_property": ["Our DFT code, r²SCAN single point, 2 runs (8 atoms): 7 s (40 k-points) and 11 s (160 k-points) on 4 vCPUs (AMD EPYC).", "Our DFT code, r²SCAN single point with band energies, 4 runs (8 atoms, 40 k-points): from 6 s (bands at 10 k-points) to 14 s (bands at 76 k-points) on 4 vCPUs (AMD EPYC), summing to 37 s.", "Our DFT code, HSE06 single point with band energies (8 atoms, 48 k-points, bands at 1 k-point): 39 s on 16 vCPUs (Intel Xeon).", "Our DFT code, r²SCAN single point with band energies (8 atoms, 100 k-points, bands at 4 k-points): 12 s on 4 vCPUs (Intel Xeon).", "Our DFT code, r²SCAN DFPT Γ-point phonons, permittivity and Born charges with their ground state (8 atoms, 40 k-points, further k-points of its own for the field's response): 38 s on 16 vCPUs (Intel Xeon).", "pydefect, finite-size charge corrections, 33 runs: 2 to 4 s each on 4 vCPUs, summing to 91 s.", "Its runs, timed or not, include those on the perfect crystal, and any on an element, but not those behind its hull of competing phases."]}}